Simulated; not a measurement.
{"film": "amorphous In–Ga–Zn oxide (In:Ga:Zn = 4:2:3)", "defect": "one added H", "method": "Plane-wave PAW DFT in VASP 6.6.1, with the potentials In_d, Ga_d_GW, Zn, O and H, at 450 eV, in a periodic amorphous cell of about 72 metal atoms, made self-consistent at the one k-point (¼, ¼, ¼). Each run begins with a rough one in PBEsol, which in a charged cell gives a BRMIX warning, as it starts from neutral atoms. Every run is a single point at a structure that r²SCAN relaxed in our DFT code, in a cell that a learned potential had quenched. A defect's structure is a minimum from a search about one site. It needn't be the lowest there, nor its charge the stable one. The cell has one defect for about 100 O, and a uniform background cancels any charge. Its O are matched to the perfect film's by the least movement, which also names any vacant site, and a distance from the defect is from the nearest of that site and its H. r²SCAN and LAK are meta-GGAs, and HSE06 is a screened hybrid. A quadrupole coupling, as NMR sees it, is C_Q = eQV_zz/h, where V_zz is the largest principal value in size of the electric field gradient at the nucleus, with the atoms at rest and no spin. η is that tensor's asymmetry, from 0 to 1, and near 1 the sign of C_Q means little. Q is 2.85783 for ²H, −25.58 for ¹⁷O, 772 for ¹¹⁵In, 107 for ⁷¹Ga and 122 for ⁶⁷Zn, in mb (Pyykkö, Mol. Phys. 116, 1328, 2018), the last good to 8%. The cores are frozen, so their polarisation is left out. The atoms described are any H, any hydroxyl's O, the nearest metal to any H on metal and, where electrons are trapped, the nearby metal or pair of metals whose spheres gain most s electrons in r²SCAN. Beside an H, those must also match the metals that hold the electrons in our DFT code. If that leaves no O or no metal, the most changed one is added, which is that within 4 Å whose 1s level the defect moves most, up or down. In, Ga and Zn count as bonded to O within 2.65, 2.35 and 2.5 Å, and to H within 2.45, 2.2 and 2.25, and H to O within 1.3.", "film's_making": "The film is modelled by 6 cubic, periodic and stoichiometric cells of 168 atoms, with no surface and no hydrogen of their own. A learned potential cooled each from a melt, at 10 K/ps from 1,900 to 700 K, at no pressure. 2 more of this film's cells were dropped for beginning to crystallise. r²SCAN relaxed the cells to zero pressure, though a cube keeps a shear stress of about 1 GPa, and aged them: it put a vacancy (neutral, and +2) or a proton at each O, or a hydride beside each metal atom, relaxed, undid that and relaxed again, and kept any form that was over 0.04 eV lower with no O–O or metal–metal bond. A wider search can still find lower ones. A sputtered or ALD film isn't made so, and its structure may differ.", "known_errors": "Against PySCF's r²SCAN with all electrons in 11 small molecules, the gradients at In, Ga and Zn were on average 10 to 12% too small with the usual potentials, and 2 to 4% with semicore ones, which free the next s and p shells. With either they were about 4% too small at O, and 3% too large at H. In four cells of amorphous InGaZnO₄, semicore potentials raised In's by 10%, Ga's by 9% and Zn's by 4%. No value here is corrected for that. In five defects' cells with the usual potentials, a cutoff of 600 eV or four k-points moved an element's in r²SCAN by under 1% on average. No larger cell was tried, and no second code has repeated a film.", "lab_check": "Against seven measured couplings of Zn, Ga and O in crystalline oxides and hydroxides, r²SCAN's median miss was 20%, which misses our bar of 15%, LAK's 20% and HSE06's 18%. r²SCAN's were 20 to 26% too small at three Ga, 43% at the one Zn, and up to 17% too large at three O. With semicore potentials, which we tried afterwards, its median miss was 18%. We found none at In or H, or in a film.", "series": "Quadrupole couplings: added H atoms in amorphous In–Ga–Zn oxide (In:Ga:Zn = 4:2:3)", "cell": {"name": "cell 2, site 73", "atoms_with_no_defect": "In32 Ga16 Zn24 O96", "side_Å": 12.93, "film's_density_g/cm³": 6.04}, "charge": "−1", "hydrogen_is": "H on metal", "atoms_within_4_Å_of_the_defect_or_described_below,_by_their_numbers_in_this_cell,_xyz_in_Å": "H 168: 0.00 0.00 0.00; Zn 65: 0.52 -1.30 0.89; In 5: -1.71 0.60 -0.88; Zn 66: -0.90 1.10 1.99; O 167: -1.45 2.13 0.44; O 73: 0.67 -2.08 -1.45; O 162: 0.29 -0.32 2.62; O 86: 2.27 0.62 -1.76; O 93: -0.98 -2.68 0.84; O 84: -2.26 -1.28 -1.49; O 106: -0.81 0.74 -2.80; O 83: -2.54 -0.15 1.77; O 154: 1.93 2.03 1.39; Ga 41: 2.89 1.36 -0.14; In 21: 0.84 -0.70 -3.02; Zn 64: -1.13 -2.86 -1.18; O 145: 2.29 -2.27 0.97; Ga 43: -2.57 -1.99 1.58; Zn 57: -0.48 3.58 -0.30; O 137: 0.69 3.38 -1.83; In 6: 2.57 -2.80 -1.04", "about_this_form": ["This form came from a search for H on metal, which usually isn't the lowest at this charge: in r²SCAN a hydroxyl beside a metal–metal bond is often lower."], "nuclei": [{"nucleus": "²H of atom 168", "is": "an H on metal", "neighbours_(and_how_many_O_each_metal_has)": "Zn at 1.66 Å (4 O), In at 2.01 Å (4 O); nearest O at 2.61 and 2.62 Å", "C_Q_MHz": {"r²SCAN": 0.058, "LAK": 0.06, "HSE06": 0.061}, "η": {"r²SCAN": 0.11, "LAK": 0.1, "HSE06": 0.12}}, {"nucleus": "¹⁷O of atom 73", "is": "the most changed O within 4 Å", "neighbours_(and_how_many_O_each_metal_has)": "Zn at 1.99 Å (4 O), In at 2.07 Å (4 O), In at 2.10 Å (6 O), Zn at 2.47 Å (4 O)", "from_the_defect_Å": 2.62, "in_the_perfect_film": "Zn at 2.09 Å (5 O), In at 2.10 Å (5 O), Zn at 2.13 Å (4 O), In at 2.14 Å (6 O)", "moved_from_there_Å": 0.41, "in_the_perfect_film_in_r²SCAN": {"C_Q_MHz": 2.37, "η": 0.07}, "C_Q_MHz": {"r²SCAN": 5.08, "LAK": 4.83, "HSE06": 5.28}, "η": {"r²SCAN": 0.2, "LAK": 0.2, "HSE06": 0.21}}, {"nucleus": "⁶⁷Zn of atom 65", "is": "the nearest metal to an H on metal", "neighbours": "O at 2.00, 2.02, 2.03 and 2.47 Å; H at 1.66 Å; nearest metal Zn at 3.00 Å", "from_the_defect_Å": 1.66, "in_the_perfect_film": "O at 1.91, 1.98, 1.98 and 2.13 Å; nearest metal In at 3.04 Å", "moved_from_there_Å": 0.3, "in_the_perfect_film_in_r²SCAN": {"C_Q_MHz": 32.1, "η": 0.22}, "C_Q_MHz": {"r²SCAN": 9.2, "LAK": 9.5, "HSE06": 9.7}, "η": {"r²SCAN": 0.71, "LAK": 0.75, "HSE06": 0.75}}], "other_atoms_within_4_Å": {"columns": "the atom (and its neighbours), its distance from the defect in Å, C_Q in MHz in the perfect film in r²SCAN, the same here in r²SCAN, LAK and HSE06, and η here in r²SCAN", "rows": ["In 5 (4 O and 1 H, was 4 O) 2.01 -356 -342 -338 -366 0.48", "Zn 66 (4 O) 2.45 25.4 24.4 25.0 25.2 0.66", "O 167 (InZn2) 2.61 4.95 4.00 3.61 4.22 0.23", "O 162 (GaZn2) 2.65 5.87 4.92 4.70 5.03 0.96", "O 86 (InGa2) 2.94 5.76 5.97 5.63 6.18 0.59", "O 93 (GaZn3) 2.98 -1.79 -1.50 -1.49 -1.58 0.69", "O 84 (In2Zn) 3.00 5.99 5.51 5.19 5.72 0.27", "O 106 (In2Zn2) 3.01 0.74 -0.63 -0.69 -0.55 0.52", "O 83 (Ga2Zn) 3.10 4.67 4.82 -4.60 5.03 0.97", "O 154 (InGa2) 3.12 5.40 5.21 4.97 5.34 0.30", "Ga 41 (4 O) 3.20 18.4 16.6 16.5 17.0 0.47", "In 21 (6 O) 3.21 -149 -155 -152 -163 0.57", "Zn 64 (4 O, was 5 O) 3.29 -13.1 -14.9 -15.3 -15.4 0.44", "O 145 (In2Zn2) 3.36 2.60 2.23 2.06 2.37 0.35", "Ga 43 (4 O) 3.61 15.8 15.6 15.8 16.2 0.52", "Zn 57 (4 O) 3.63 25.2 21.2 21.6 22.1 0.75", "O 137 (InZn2, was InGaZn2) 3.91 2.27 4.47 4.19 4.62 0.30", "In 6 (4 O, was 5 O) 3.93 207 207 205 216 0.63"]}, "run_times": ["r²SCAN ground state, with core levels and field gradients, in VASP, 2 runs (168 to 169 atoms): 508 to 602 s each on 16 vCPUs (Intel Xeon).", "LAK ground state, with core levels and field gradients, in VASP (169 atoms): 548 s on 16 vCPUs (Intel Xeon).", "HSE06 ground state, with core levels and field gradients, in VASP (169 atoms): 3,117 s on 16 vCPUs (Intel Xeon)."]}